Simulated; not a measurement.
{"formula": "La3Sc2", "space_group": "R-3m", "property": "magnetic moments under pressure", "method": {"name": "r²SCAN, from cells of slightly less and more volume with the shape and atoms relaxed, at 0 K", "program": "dft", "known_error": "In our tests of r²SCAN on three strongly magnetic metals, the net moment's fall with pressure was within 12% of the measured one in two of them, but three times too small in YFe₂, and in 29 crystals whose d ln m/d ln V was 1 or more, another meta-GGA found no magnetic order in half, and typically differed by a factor of two in the rest."}, "caution": "The crystal's structure or ground state is in some doubt; see the notes after the results.", "values": {"log_moment_slope_with_log_volume": 3.07, "hydrostatic_bulk_modulus_GPa": 30.2}, "structure": {"cell": {"a": 3.595, "c": 42.784}, "sites": [["La", "3a", 0, 0, 0], ["La", "6c", 0, 0, 0.2039], ["Sc", "6c", 0, 0, 0.398]], "relaxed_in": "r²SCAN", "starting_structure": "a calculated one from the Alexandria database"}, "ground_state": {"method": "r²SCAN", "program": "dft", "energy_above_hull_meV_per_atom": 87, "magnetic_order": "antiferromagnetic"}, "notes_on_the_results": {"notes": ["With 2% less and more volume (steps of 0.02 in ln V), and the shape and atoms relaxed, in the same magnetic order, the pressure changes by +0.62 and −0.59 GPa, which is a bulk modulus of 30.2 GPa. Each 1% of volume changes a by 0.35% and c by 0.31%.", "The integral of the spin density's size, which is 0.40 μB per atom, changes by −6.52% when squeezed and by +5.74% when stretched, so d ln m/d ln V is 3.07.", "The remaining notes are on the crystal's structure and ground state.", "DFT often gives a metal weak moments that the real one lacks, so this one's may not be real."]}, "run_times": {"this_property": ["r²SCAN relaxation in a fixed cell, 9 runs (10 atoms, 288 k-points, spin-polarised): from 75 s (1 step) to 5.4 min (4 steps) on 16 vCPUs (Intel Xeon), summing to 25 min."]}}